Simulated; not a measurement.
{"formula": "TiVPt2", "space_group": "P4/mmm", "property": "relaxed structure and formation energy", "method": {"name": "r²SCAN", "program": "dft", "known_error": "On magnetic metals in our tests, it missed measured formation enthalpies by 0.08 eV per atom and volumes by 2% on average. Its competing phases and elements may have used any of our builds. Put on one zero, their energies agreed within 0.13 meV per atom in nine of ten, but about one magnetic run in fifty ended in another state."}, "notes": ["A learned potential took the relaxation's first steps, and DFT finished it. No distortion of lower symmetry was looked for, except any that an order of spins or orbitals brings, so the crystal may be unstable against one.", "The hull is built from a list of measured and predicted phases of these elements, in the same method. Most of those were relaxed by a learned potential and then loosely by DFT, which in a few left the potential's cell as it was.", "In our tests the cohesive energies of 22 transition metals missed by 0.4 eV per atom on average, and a compound carries its elements' errors in proportion.", "The states at the Fermi level are averaged over about 0.1 eV.", "The formation energy is relative to ω-Ti (lower in r²SCAN than its usual form), bcc V and fcc Pt.", "Our list of phases has no other structure of this formula, so none was compared.", "r²SCAN can give a metal moments that are too large, or that the real one lacks, and can choose the wrong order."], "structure": {"cell": {"a": 2.757, "c": 7.763}, "sites": [["Ti", "1a", 0, 0, 0], ["V", "1b", 0, 0, 0.5], ["Pt", "2h", 0.5, 0.5, 0.2553]], "relaxed_in": "r²SCAN", "before_relaxation": {"source": "a calculated one from the Alexandria database", "space_group": "P4/mmm", "cell": {"a": 2.756, "c": 7.84}, "sites": [["Ti", "1a", 0, 0, 0], ["V", "1b", 0, 0, 0.5], ["Pt", "2h", 0.5, 0.5, 0.2572]]}}, "values": {"formation_energy_eV_per_atom": -0.799, "energy_above_hull_meV_per_atom": 46, "cohesive_energy_eV_per_atom": 5.98, "band_gap_eV": 0.0, "states_at_fermi_level_per_eV_per_atom": 0.61, "unenhanced_sommerfeld_coefficient_mJ_per_K2_per_mol_of_atoms": 1.43, "density_g_per_cm3": 13.76, "volume_Å3_per_atom": 14.75, "magnetic_order": "ferrimagnetic", "kind_of_order_is_decided_in_this_method": true, "net_moment_μB_per_formula_unit": 0.7, "formation_energy_with_spin_orbit_eV_per_atom": -0.793, "band_gap_with_spin_orbit_eV": 0.0, "states_at_fermi_level_with_spin_orbit_per_eV_per_atom": 0.6, "dimensions_of_bonding": 3, "is_polar": false, "nearest_neighbours_Å": {"V–Pt": 2.72, "Ti–Ti": 2.76}, "neighbours": {"Ti": "4 Ti at 2.76 Å and 8 Pt at 2.78 Å [cuboctahedron]", "V": "8 Pt at 2.72 Å and 4 V at 2.76 Å [cuboctahedron]", "Pt": "4 V at 2.72 Å, 4 Pt at 2.76 Å and 4 Ti at 2.78 Å [cuboctahedron]"}, "shortest_distances_of_other_pairs_Å": {"Ti–V": 3.88}, "lowest_mixture_of_other_formulas": [{"formula": "Ti3Pt5", "space_group": "Ibam", "share_of_atoms": 0.667, "formation_energy_eV_per_atom": -1.021, "structure_is_from": "the Materials Project"}, {"formula": "V3Pt", "space_group": "Pm-3n", "share_of_atoms": 0.333, "formation_energy_eV_per_atom": -0.492, "structure_is_from": "the Materials Project"}], "energy_above_that_mixture_meV_per_atom": 46}, "notes_on_the_results": {"notes": ["The values with spin–orbit coupling rest on a further run, with no atom moved and the spins started along c. All the others leave it out. The coupling's change in the states at the Fermi level is only rough, above all near a band's edge, since its tetrahedra aren't corrected for the bands' curvature."]}, "run_times": {"relaxation_and_ground_state": ["The learned potential PET-OMat, first guess at the structure, which DFT may not use (4 atoms): 11 s on 4 vCPUs (Intel Xeon).", "r²SCAN single point, 13 runs: from 6 s (4 atoms, 128 k-points, spin-polarised) to 31 s (8 atoms, 400 k-points, spin-polarised, light settings) on 4 vCPUs, summing to 3.1 min.", "r²SCAN single point, 5 runs (spin-polarised): from 14 s (16 atoms, 192 k-points, light settings) to 1.9 min (16 atoms, 1,296 k-points) on 16 vCPUs, summing to 3.6 min.", "r²SCAN relaxation, 2 runs (4 atoms, 600 k-points, spin-polarised, 5 steps): 14 to 20 s each on 4 vCPUs.", "r²SCAN relaxation, 6 runs (spin-polarised): from 15 s (4 atoms, 3,468 k-points, 5 steps) to 2.1 min (16 atoms, 1,296 k-points, 5 steps) on 16 vCPUs, summing to 4.5 min.", "r²SCAN single point, 2 runs (8 atoms, spin-polarised, light settings): 56 s (400 k-points) and 83 s (384 k-points) on 4 vCPUs.", "r²SCAN single point, 4 runs (spin-polarised): from 7 s (4 atoms, 128 k-points) to 57 s (8 atoms, 810 k-points) on 4 vCPUs (Intel Xeon), summing to 2.0 min.", "r²SCAN relaxation, 5 runs (spin-polarised): from 14 s (4 atoms, 600 k-points, 5 steps) to 2.4 min (4 atoms, 3,468 k-points, 5 steps) on 4 vCPUs (Intel Xeon), summing to 6.3 min.", "r²SCAN relaxation, 2 runs (8 atoms, 300 k-points, spin-polarised, 6 steps): 3.5 to 5.3 min each on 4 vCPUs (Intel Xeon).", "r²SCAN single point with band energies (8 atoms, 810 k-points, bands at 175 k-points, spin-polarised): 67 s on 4 vCPUs (Intel Xeon).", "r²SCAN single point with density of states (8 atoms, 144 k-points, 1,152-point k-mesh for the density of states, spin-polarised): 31 s on 4 vCPUs (Intel Xeon).", "r²SCAN+SOC single point with density of states (8 atoms, 144 k-points, 1,152-point k-mesh for the density of states): 3.7 min on 4 vCPUs (Intel Xeon).", "Together these used 4.1 vCPU-hours."]}}